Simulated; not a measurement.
{"formula": "PtBiSb", "space_group": "P2_13", "property": "orbital make-up of the electronic states", "method": {"name": "r²SCAN, with Löwdin's projections of the states", "program": "our DFT code", "known_error": "In our tests on 61 crystals, our DFT code and VASP agreed within 0.05 eV on a centre and 1 point on a share nine times in ten, but another choice of orbitals often changes a share by 10 to 60% of itself, and typically moves a centre by 0.1 eV, or by 0.3 for an early metal's d and 0.7 for a metal's p."}, "notes": ["Our DFT code projects the states on free atoms' orbitals, made orthogonal by Löwdin's method, and our own script averages over energy, so counts and shares are approximate.", "A shell's centre is the mean energy of the middle 80% of its filled states, over all its element's atoms, and its marks are the means around their 10% and 90% points. Its count includes its share of the bonds, so a formally empty shell has one too.", "Energies are from the Fermi level, and states are counted down to −12 eV, or −17 for Bi 6s, Bi 6p, Sb 5s and Sb 5p. A shell may have gaps between its marks, so its centre is a mean and needn't be a level. Weight in a distant band can pull a mark far out, and the centre too.", "Densities of states are of both spins, and are converged to about 5%, except beside narrow peaks and in dips. Those at the Fermi level are averaged over about 0.1 eV, so beside a steep edge they take in its tail.", "The rest of the states lies in shells that aren't named, such as most elements' outer s, or in no orbital, as between the atoms. Most metals' empty p shells aren't projected on, so their neighbours' counts and shares take in part of that weight.", "These states are calculated without spin–orbit coupling, which would split Bi 6p, Pt 5d and Sb 5p."], "structure": {"cell": {"a": 6.638}, "sites": [["Pt", "4a", 0.2597, 0.2597, 0.2597], ["Bi", "4a", 0.6224, 0.6224, 0.6224], ["Sb", "4a", 0.8759, 0.8759, 0.8759]], "relaxed_in": "r²SCAN", "starting_structure": "a calculated one from the Materials Project"}, "values": {"filled_shells": {"Pt 5d": {"electrons_per_atom": 9.0, "centre_eV": -3.73, "lower_mark_eV": -5.3, "upper_mark_eV": -2.3}, "Bi 6s": {"electrons_per_atom": 1.8, "centre_eV": -11.03, "lower_mark_eV": -12.4, "upper_mark_eV": -5.7}, "Bi 6p": {"electrons_per_atom": 3.1, "centre_eV": -3.1, "lower_mark_eV": -6.8, "upper_mark_eV": -0.6}, "Sb 5s": {"electrons_per_atom": 1.7, "centre_eV": -9.4, "lower_mark_eV": -11.7, "upper_mark_eV": -4.0}, "Sb 5p": {"electrons_per_atom": 3.3, "centre_eV": -3.29, "lower_mark_eV": -6.7, "upper_mark_eV": -0.7}}, "states_at_the_fermi_level_per_eV_per_atom": 0.18, "mean_states_per_eV_per_atom_in_ranges_from_the_fermi_level": {"−1.5 to 0 eV": 0.49, "−0.3 to 0 eV": 0.25, "0 to 0.3 eV": 0.13, "0 to 1.5 eV": 0.34}, "shares_at_the_fermi_level_percent": {"Bi 6p": 36, "Sb 5p": 33, "Pt 5d": 15, "Sb 5s": 5, "Bi 6s": 3, "the rest": 8}, "states_at_the_fermi_level_per_eV_per_atom_of_its_element": {"Pt 5d": 0.08, "Bi 6s": 0.017, "Bi 6p": 0.2, "Sb 5s": 0.028, "Sb 5p": 0.18}}, "ground_state": {"method": "r²SCAN", "program": "our DFT code", "energy_above_hull_meV_per_atom": 12, "magnetic_order": "none"}, "notes_on_the_results": {"notes": ["Within 1.5 eV of the Fermi level the density of states, per eV and atom and averaged over about 0.1 eV, is highest (0.88) at −0.60 eV. It stays above half of that from −1.13 to −0.43 eV. Within 1.5 eV of the Fermi level it is lowest (0.11) at +0.10 eV."]}, "run_times": {"this_property": ["Our DFT code, r²SCAN single point with density of states (12 atoms, 6×6×6 k-mesh, 10×10×10 k-mesh for the density of states): 30 s on 16 vCPUs (AMD EPYC)."]}}